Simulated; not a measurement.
{"formula": "RbK2Bi", "space_group": "Fm-3m", "property": "refractive index and optical absorption", "method": {"name": "r²SCAN+rVV10 by independent particles, moved to HSE06's gap, without excitons, local fields, phonons or spin–orbit coupling", "program": "our DFT code", "known_error": "In our test on PbTe, whose gap spin–orbit coupling nearly closes, this method falsely made it a solar cell of 28% efficiency."}, "notes": ["The onsets share the error of HSE06's gap. In our tests on 56 compounds of Tl, Pb or Bi, HSE06 without spin–orbit coupling missed the measured gap by 0.5 eV on average, and was usually too wide.", "The remaining notes are on the crystal's structure and ground state.", "The ground state's two gaps alone don't show whether spin–orbit coupling has inverted the bands.", "Without spin–orbit coupling, the gap in r²SCAN+rVV10 of a compound of Pb, Bi or Po can be far wider than the real one, as it is in PbTe and Bi₂Te₃.", "With spin–orbit coupling a gap in r²SCAN+rVV10 is usually too narrow, unless the bands are inverted, so it needn't be nearer the real one than the gap without."], "caution": "Some of these results are doubtful; see the notes after them.", "structure": {"cell": {"a": 8.598}, "sites": [["Rb", "4a", 0, 0, 0], ["K", "8c", 0.25, 0.25, 0.25], ["Bi", "4b", 0.5, 0.5, 0.5]], "relaxed_in": "r²SCAN+rVV10", "starting_structure": "a calculated one from the Alexandria database"}, "values": {"refractive_index_at_long_wavelengths": 2.75, "electronic_permittivity": 7.58, "refractive_index_at_589_nm": 3.47, "abbe_number": null, "onset_of_direct_absorption_at_1_per_μm_eV": 0.87, "onset_above_band_gap_eV": 0.04, "onset_of_direct_absorption_at_10_per_μm_eV": 2.08, "direct_absorption_at_589_nm_per_μm": 11, "efficiency_of_an_ideal_solar_cell_0.5_μm_thick_by_direct_absorption_percent": 25.8}, "ground_state": {"method": "r²SCAN+rVV10", "program": "our DFT code", "energy_above_hull_meV_per_atom": 0, "magnetic_order": "none"}, "notes_on_the_results": {"notes": ["Spin–orbit coupling takes much of HSE06's gap, so this spectrum, which lacks it, may be far from the real one.", "The least direct gap is 0.83 eV, as in HSE06. That is also its band gap.", "The transition across r²SCAN+rVV10's least direct gap, at Γ, is allowed: its Kane energy 2|p|²/m is 6.73 eV, as a mean over polarisations. That is summed over the 3 transitions within about 0.03 eV of the lowest.", "Up to 8 eV, the mean ε₂, smoothed by 0.1 eV, has peaks of 12 at 3.1 eV and 2.1 at 6.0 eV.", "Light of 589 nm lies above the direct gap, so the index there is the real part of a complex one, which we haven't tested and which can change fast with the wavelength. The index rises by 0.2004 from 656 to 486 nm, for an Abbe number of 12.4, which doesn't count, since the crystal absorbs at or near those wavelengths.", "Sunlight (AM1.5G) offers 52.7 mA/cm² above the band gap of 0.83 eV, of which a film 500 nm thick on a mirror, with no reflection at its front, absorbs 51.1. With only the radiative loss of a perfect absorber with that gap, a film's efficiency would be 25.8%.", "Spin–orbit coupling, which is left out, narrows the least direct gap by 0.48 eV, and may move the onsets by as much. A solar cell's efficiency could be far from this one.", "Spin–orbit coupling may invert these bands, which would make this spectrum's edge false.", "The remaining notes are on the crystal's structure and ground state.", "An estimate puts this formula's other structure higher. It rests on a stored DFT result in VASP's r²SCAN+rVV10, shifted by a fit to the scale of our DFT code's r²SCAN+rVV10. Only the shift depends on a structure that a learned potential relaxed."]}, "run_times": {"this_property": ["Our DFT code, HSE06 single point with band energies (4 atoms, 5×5×5 k-mesh, bands at 3 k-points): 9 s on 16 vCPUs (AMD EPYC).", "Our DFT code, r²SCAN+rVV10 single point with independent-particle optics (4 atoms, 6×6×6 k-mesh, 49 bands, k·p interpolation between the k-points): 12 s on 4 vCPUs (AMD EPYC).", "Our DFT code, r²SCAN+rVV10 single point with independent-particle optics (4 atoms, 6×6×6 k-mesh, 1 k-point for the optics, 8 empty bands): 8 s on 4 vCPUs (AMD EPYC).", "Together these used 3.7 vCPU-minutes."]}}